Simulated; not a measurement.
{"film": "amorphous In–Zn oxide (In:Zn = 1:5)", "atoms_in_a_cell": {"In": 12, "Zn": 60, "O": 78}, "method": "Plane-wave PAW calculations in our DFT code, on periodic amorphous cells of about 72 metal atoms, which a learned potential quenched and r²SCAN relaxed. The other methods are single points there, and the nuclei are at rest. DD-PBE0 has 1/ε∞ of exact exchange, and HISS is a double range-separated hybrid. DD-RSH-CAM has Thomas and Fermi's range here, counting the d shells, which isn't fitted to ε(q) as the published method's is. In the gaps that share is 0.253 and that range 1.29 Å⁻¹, while for ε∞ DD-PBE0's share is 1.11 over r²SCAN's ε∞ of the cell. The structures are from the one k-point (¼, ¼, ¼), and the levels and masses from a 2×2×2 mesh that includes Γ. Permittivities are by perturbation theory, with the field on a shifted 2×2×2 mesh. The middle of the smooth cutoff is at 540 eV, or 510 in the hybrids and 570 in TASK, and the ageing's trials were at 330.", "film's_making": "The film is modelled by 6 cubic, periodic and stoichiometric cells of 150 atoms, with no surface and no hydrogen of their own. A learned potential cooled each from a melt, at 30 K/ps from 1,900 to 700 K, at no pressure. Most compositions were cooled more slowly, but those like this one then tend to crystallise. 2 more of this film's cells were dropped for beginning to crystallise. r²SCAN relaxed the cells to zero pressure, though a cube keeps a shear stress of about 1 GPa, and aged them: it put a vacancy (neutral, and +2) or a proton at each O, or a hydride beside each metal atom, relaxed, undid that and relaxed again, and kept any form that was over 0.04 eV lower with no O–O or metal–metal bond. A wider search can still find lower ones. A sputtered or ALD film isn't made so, and its structure may differ.", "definitions": "The gap is from the highest filled level to the lowest empty one. The former is a localised tail state, so it isn't a Tauc gap. An edge's zero is the electrostatic potential within 0.5 Å of the O nuclei, less the free atom's, as a mean. It depends on the PAW datasets, so only changes between films in one method mean anything. Those aren't band offsets, since the zero moves with O's neighbours, as a core level does. The mass is the mean of three at the conduction band's minimum, with no carriers. The ions' part is harmonic and at fixed strain, and one soft mode can raise it greatly, so a film's is its cells' median. A metal atom is bonded to each O within 2.65 Å for In, 2.4 for Ga and 2.5 for Zn. The number of atoms that a state is spread over is the inverse of the sum of their shares' squares. Bragg strength is the mean of the three largest |⟨exp(ik·r)⟩|², and crystal-like atoms are counted by Steinhardt's q₆, each for the more ordered of the cations and the anions. A cell that passed 0.35 or 25% was dropped.", "known_errors": "In one cell of InGaZnO₄, Γ alone gave gaps within 0.05 eV (1.1%) of this mesh's in r²SCAN, TASK, HSE06, PBE0, DD-RSH-CAM and G₀W₀, and finer meshes raised r²SCAN's ε∞ by 0.4%. G₀W₀'s gap there, at Γ, was 21% wider from HSE06 than from r²SCAN. Before any ageing, eight cells of InGaZnO₄ that were three times as large had mean gaps at Γ 11 ± 4% narrower in r²SCAN and 7 ± 2% in HSE06 than eight of this size (with standard errors). So the gap isn't converged in size, probably since a larger cell holds a deeper tail state. In r²SCAN those cells were 1.3 ± 0.8% denser, and their mean bonds 0.1 to 0.2% longer. For ten cells drawn at random across the films, r²SCAN in VASP (at 600 eV, with its own PAW datasets) gave gaps at Γ 1.2 to 2.7% narrower than our DFT code's, and pressures of 0.8 to 1.1 GPa, which our DFT code's stiffnesses turn into 0.8 to 1.2% more volume. With harder datasets, at 750 eV and Γ alone, one of them had −0.6 GPa.", "lab_check": "Against measured films, r²SCAN's densities of InGaZnO₄, In₂O₃ and Ga₂O₃ were 2.3% off and the peaks of six bond lengths 0.9% (root mean squares), within our bars of 5 and 2%. Ten measured gaps, of eight compositions from In:Ga:Zn 1:0:1 to Ga₂O₃, were compared with the nearest of ours. On average HSE06's were 21% too narrow, which misses our bar of 15%, r²SCAN's 56%, TASK's 25% and those of G₀W₀ on r²SCAN 6%, while HISS's were 8% too wide, DD-PBE0's 9% and DD-RSH-CAM's 34%. A measured gap is an extrapolated onset, which leaves out the tail states that set these. HSE06's changes with composition were off by 18% of the measured changes (0.14 eV), within our bar of 50%. With no bar set, for InGaZnO₄ and Ga₂O₃ the root of DD-PBE0's ε∞ was 3 to 5% under the refractive index at 620 to 980 nm, and that ε∞ with the ions' part was 1 and 10% over the static permittivity. The masses and edges weren't checked.", "network_in_r²SCAN": {"percent_of_atoms_by_their_number_of_bonds": {"In": {"4": 4, "5": 56, "6": 40}, "Zn": {"3": 2, "4": 85, "5": 13}, "O": {"3": 6, "4": 89, "5": 5}}, "bonds'_quartiles_Å": {"In–O": [2.118, 2.162, 2.225], "Zn–O": [1.949, 1.987, 2.034]}, "percent_of_linked_polyhedra_that_share": {"a corner": 85, "an edge": 15, "a face": 0}, "radius_of_a_cell's_widest_void_to_the_nuclei_Å": 2.4, "Bragg_strength": 0.26, "percent_of_crystal-like_atoms": 8, "mean_Bader_charges_e": {"In": 1.91, "Zn": 1.28, "O": -1.28}}, "edge_states_in_HSE06": {"highest_filled": {"atoms_that_it_is_spread_over": 16, "percent_on": {"In": 1, "Zn": 19, "O": 80}}, "lowest_empty": {"atoms_that_it_is_spread_over": 135, "percent_on": {"In": 13, "Zn": 42, "O": 45}}}, "warnings_on_these_values": ["permittivities: soft_polar_mode (in 3 of 6 cells)", "G₀W₀ on r²SCAN: gw_unconverged_gap (in 1 of 6 cells)"], "values": {"gap, in eV": {"mean": {"r²SCAN": 0.92, "TASK": 1.79, "HSE06": 2.04, "HISS": 2.93, "DD-PBE0": 2.76, "DD-RSH-CAM": 3.61, "G₀W₀ on r²SCAN": 2.37}, "standard_deviation_over_cells": {"r²SCAN": 0.08, "TASK": 0.09, "HSE06": 0.09, "HISS": 0.1, "DD-PBE0": 0.09, "DD-RSH-CAM": 0.13, "G₀W₀ on r²SCAN": 0.12}}, "valence edge against a reference at the O atoms, in eV": {"mean": {"r²SCAN": -9.99, "TASK": -10.48, "HSE06": -10.84, "HISS": -11.86, "DD-PBE0": -11.27, "DD-RSH-CAM": -12.17}, "standard_deviation_over_cells": {"r²SCAN": 0.06, "TASK": 0.07, "HSE06": 0.07, "HISS": 0.08, "DD-PBE0": 0.07, "DD-RSH-CAM": 0.1}}, "conduction edge against a reference at the O atoms, in eV": {"mean": {"r²SCAN": -9.07, "TASK": -8.69, "HSE06": -8.8, "HISS": -8.93, "DD-PBE0": -8.51, "DD-RSH-CAM": -8.56}, "standard_deviation_over_cells": {"r²SCAN": 0.02, "TASK": 0.03, "HSE06": 0.03, "HISS": 0.03, "DD-PBE0": 0.03, "DD-RSH-CAM": 0.03}}, "electron's effective mass, in m₀": {"mean": {"r²SCAN": 0.193, "TASK": 0.258, "HSE06": 0.237}, "standard_deviation_over_cells": {"r²SCAN": 0.001, "TASK": 0.003, "HSE06": 0.003}}, "optical permittivity ε∞": {"mean": {"r²SCAN": 4.54, "DD-PBE0": 3.95}, "standard_deviation_over_cells": {"r²SCAN": 0.02, "DD-PBE0": 0.04}}, "ions' part of the static permittivity": {"median": {"r²SCAN": 8.2}, "standard_deviation_over_cells": {"r²SCAN": 1.0}}, "density, in g/cm³": {"mean": {"r²SCAN": 5.92}, "standard_deviation_over_cells": {"r²SCAN": 0.07}}, "mean In–O bond, in Å": {"mean": {"r²SCAN": 2.18}, "standard_deviation_over_cells": {"r²SCAN": 0.006}}, "mean Zn–O bond, in Å": {"mean": {"r²SCAN": 2.002}, "standard_deviation_over_cells": {"r²SCAN": 0.005}}, "mean number of bonds of In": {"mean": {"r²SCAN": 5.36}, "standard_deviation_over_cells": {"r²SCAN": 0.11}}, "mean number of bonds of Zn": {"mean": {"r²SCAN": 4.11}, "standard_deviation_over_cells": {"r²SCAN": 0.06}}, "mean number of bonds of O": {"mean": {"r²SCAN": 3.99}, "standard_deviation_over_cells": {"r²SCAN": 0.04}}}, "ageing_in_r²SCAN": {"trials": 2479, "of_which_lowered_the_cell": 16, "lower_forms_taken": 13, "each_cell's_fall_in_energy_eV": [0.0, 1.37, 0.12, 0.23, 0.0, 0.56], "like_trials_afterwards_at_random_sites": 144, "falls_of_over_0.04_eV_in_those": []}, "note_on_the_runs": "A run of the ageing, or of its test, holds dozens to hundreds of relaxations, of which only the longest gives the steps and atoms below. A figure in a warning there is one run's.", "run_times": ["anneals by molecular dynamics, and relaxations with a learned potential, and not DFT, 3 runs (150 atoms): 100 to 1,081 s each on one shared H100.", "r²SCAN relaxation of the atoms and the volume, in our DFT code, 10 runs (150 atoms): 8 to 15 s each on one H200.", "r²SCAN relaxations that age the cell, in our DFT code, 8 runs (149 to 151 atoms): 102 to 1,212 s each on one H200.", "permittivities by perturbation theory, in r²SCAN and then DD-PBE0, in our DFT code, 6 runs (150 atoms): 118 to 127 s each on one H200.", "single points in r²SCAN, TASK, HSE06, HISS, DD-PBE0, DD-RSH-CAM, with the search for lower states, in our DFT code, 6 runs (150 atoms): 128 to 169 s each on one H200.", "G₀W₀ on r²SCAN, in our DFT code, 6 runs (150 atoms): 31 to 43 s each on one H200.", "effective masses by perturbation theory, in r²SCAN, TASK and HSE06, in our DFT code, 6 runs (150 atoms): 17 to 20 s each on one H200.", "r²SCAN relaxations that test the cell's ageing, in our DFT code, 6 runs (149 to 151 atoms): 61 to 96 s each on one H200."]}